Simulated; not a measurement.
{"formula": "Ni8Pt2Sb", "space_group": "C2/m", "property": "Bader charges", "method": {"name": "r²SCAN, with Bader's analysis of the density", "program": "our DFT code", "known_error": "In our tests on over 100 crystals, our DFT code's and VASP's mean charges of an element differed by 0.01 e in the median, and by about 0.3 e at most, in perchlorates, where our DFT code's match a calculation with all the electrons."}, "notes": ["Sites are numbered by element in the order of the structure's list, and are given only where an element's atoms differ by 0.05 e or more.", "A Bader charge is not an oxidation state: in a salt it's usually smaller, and in an alloy it also counts how the atoms share the space.", "Our own script averages the atoms' charges, and gives any maximum of the density on a bond between two like atoms of a non-metal or metalloid to those atoms.", "Electrons between the atoms, as in an electride, count as an atom's unless the density has a maximum there.", "The values leave out spin–orbit coupling.", "The remaining notes are on the crystal's structure and ground state.", "r²SCAN can give a metal moments that are too large, or that the real one lacks, and can choose the wrong order."], "structure": {"cell": {"a": 13.088, "b": 3.684, "c": 5.797, "beta": 106.01}, "sites": [["Ni", "4i", 0.0884, 0, 0.4582], ["Ni", "4i", 0.1824, 0, 0.9099], ["Ni", "4i", 0.3629, 0, 0.8202], ["Ni", "4i", 0.4567, 0, 0.2819], ["Pt", "4i", 0.2772, 0, 0.3572], ["Sb", "2a", 0, 0, 0]], "relaxed_in": "r²SCAN", "starting_structure": "a calculated one from the Alexandria database"}, "values": {"mean_charges_e": {"Ni": 0.1, "Pt": -0.55, "Sb": 0.32}, "charges_of_unlike_sites_e": {"Ni1": 0.13, "Ni2": 0.15, "Ni3": 0.08, "Ni4": 0.03}, "mean_basin_volumes_Å3": {"Ni": 10.7, "Pt": 16.4, "Sb": 16.1}}, "ground_state": {"method": "r²SCAN", "program": "our DFT code", "energy_above_hull_meV_per_atom": 55, "magnetic_order": "ferromagnetic"}, "run_times": {"this_property": ["Our DFT code, r²SCAN single point with Bader charges (11 atoms, 864 k-points, spin-polarised): 2.1 min on 16 vCPUs (AMD EPYC)."]}}